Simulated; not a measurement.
{"property": "capture of carriers at a defect's level", "host": "Hf₀.₅Zr₀.₅O₂ in hafnia's polar orthorhombic form, with Hf and Zr in alternate (001) planes", "formula": "HfZrO4", "space_group": "Pc", "defect": "F on a site of O next to an interstitial O", "symbol": "F_O–O_i", "level": "(0/-1)", "lies_on": "site 2 of O's 4 kinds (2 Hf and 1 Zr at a mean 2.11 Å in the crystal)", "series": ["Capture at the levels of F_O–O_i in Hf₀.₅Zr₀.₅O₂ in hafnia's polar orthorhombic form, with Hf and Zr in alternate (001) planes", "Capture at the (0/-1) level of F_O in Hf₀.₅Zr₀.₅O₂ in hafnia's polar orthorhombic form, with Hf and Zr in alternate (001) planes, alone and with a neighbouring defect", "Capture at the (0/-1) level of O_i in Hf₀.₅Zr₀.₅O₂ in hafnia's polar orthorhombic form, with Hf and Zr in alternate (001) planes, alone and with a neighbouring defect"], "method": "Every value is calculated by DFT, and not measured, in our plane-wave PAW DFT code. Each is under its method's name: the screened hybrid HSE06; DD-r²SCAN, which is r²SCAN with a share of 1/ε∞ = 0.205 of unscreened exact exchange; the middle-range hybrid HISS; or plain r²SCAN, whose gap is too narrow. The cell has 144 sites, on r²SCAN's lattice, with one mean-value k-point and smooth cutoffs centred on 510 eV (HSE06 and HISS) and 570 eV (DD-r²SCAN and r²SCAN). Each charge's start came from a search of many sites, shapes and spins in r²SCAN and HSE06, on an earlier build. HSE06 relaxed those starts. To find two states that a downhill path joins, one charge's structure is then given the other charge and relaxed. Each method relaxed both states at those spins, and followed each along the line through the minima, with closed shells kept unpolarised. Lower electronic states were searched for at both minima's structures, and not at the other points. The points take a looser SCF tolerance than the default, which moved a test's energy by under 0.2 meV. Where the carrier leaves its orbital on the defect, the difference of the two curves is extended as a straight line. Levels have Kumagai and Oba's correction (Phys. Rev. B 89, 195205), and count from that method's own band edges. The ions beyond the cell are added, as a second vibration that a point charge displaces, to the relaxation energies, Huang–Rhys factors, light, barriers and cross-sections. Cross-sections follow Alkauskas, Yan and Van de Walle (Phys. Rev. B 90, 075202), on each method's anharmonic curves. All take HSE06's electron–phonon coupling with the bands within 26 meV of the edge, uncorrected for the cell's charge, and a point charge's Sommerfeld factor at HSE06's harmonic mean mass. That analysis is by our own code. There is no spin–orbit coupling, dispersion term, vibrational entropy or narrowing of the gap by vibrations.", "lab_check": {"result": "This kind missed most of the marks that were set before it was compared with measurements. Only its levels passed. The figures are HSE06's, mostly for Si, Ge and GaN, and no gate oxide or silicon nitride was checked.", "levels": "Passed in HSE06 and DD-r²SCAN, and missed in the other two. 55 of 57 were found, and missed by 0.13 eV on average (10% of the gap), and by up to 0.67. DD-r²SCAN's missed by 0.13, HISS's by 0.18 and r²SCAN's by 0.28. Differences within a host missed by 0.14 eV, which is 90% of their mean size, though those over 0.2 eV had the right sign in 93% of pairs. The only three in oxides (Ga₂O₃ and ZnO) were all about 0.4 eV too shallow (34 to 71% of their depth). HSE06's gaps of GaN and AlN are 8% too narrow, and the other hybrids' 5 to 16% too wide. Oxides' gaps may be further off.", "relaxation_energies": "Missed. 20 were too large by 0.17 eV on average (53% of the measured mean), as an offset and not a factor, and the other hybrids' were larger still. In GaN about 0.07 eV of that comes from how the measured ones are defined. Changes within a host were good to 28%, and those over 0.1 eV had the right sign in 96% of pairs. Ten phonon energies were 37% too low, largely as they leave out the ions beyond the cell.", "light": "Missed. All 16 energies were too low, by 0.45 eV on average (17%; DD-r²SCAN's missed by 12% and HISS's by 11%) and by up to 1.3 in ZnO, though changes over 0.2 eV within a host all had the right sign. Ten widths in GaN were within 11% on average, but their order was unreliable.", "cross_sections": "Missed badly. 30 of 44 got a value. The 16 that release under three times their relaxation energy were off by a median factor of 10, and by up to 10⁵. The other 14 were off by a median factor of about 6,000, and by up to 10¹⁰ or more, nearly all too low, as were all 7 at attractive centres.", "barriers": "Missed. The cross-sections' own had a value for only 11, which missed by 0.02 eV on average, or as much as their size. Of the 16 classical barriers on the curves, 8 were under 0.1 eV, and the rest were 0.12 to 2.3 eV. So a high barrier or a small cross-section here doesn't show that the real capture is slow."}, "known_error": "A random sample, of 69 levels of 25 defects, was repeated in HSE06 in a cell about twice as large, at one k-point. In gaps over 2 eV the levels moved by 0.3% of the gap on average, the relaxation energies by 1.5% of their mean and the barriers by 5% of theirs. In narrower gaps those were 1.3%, 7% and 27%, the last mostly in a few cases. Cross-sections typically moved under twofold, but at worst by over 10⁵ (in Ge). By the later, fuller set of those repeats, about one in nine distances between the minima, and one in seven Huang–Rhys factors, moved by 10% or more. Searching 26 crossings in all coordinates changed their barriers by about 20% of their mean, and lowered 5 by over 0.1 eV. In a small cell, VASP's HSE06 repeated 172 sums of the two relaxation energies to 0.3% of their mean in the wider gaps, and to 0.5% in the narrower. In one more it ended in another electronic state, and was 55% higher. A barrier that rests on an extended curve is rough. Searching 61 defects again, with three times the random moves, found a lower state at 7 of their 183 stable charges (4%).", "definitions": "Q is the mass-weighted distance along the straight line from the higher charge's minimum (x = 0) to the lower's (x = 1). A charge's relaxation energy is its energy at the other's structure above its own minimum. Its phonon energy is from the cell's curvature along Q about that minimum, and its Huang–Rhys factor counts the phonons in its relaxation. A barrier on the curves is the least classical energy at which the two states meet, with the carrier at its band's edge. Tunnelling or a crossing off the line can make a real activation energy far lower, and a repulsive centre's field adds to it. Marcus's is (released − λ)²/4λ, for the mean relaxation energy λ, where the two are within twofold. A capture is inverted if it releases more than the final charge's relaxation energy. Light's energies are vertical ones, between the level and that band's edge. They're given where they lie in the gap and both charges keep the carrier on the defect, and don't show that it glows. A width is at half height, for a Gaussian. It takes one vibration along the line for all those in the cell, and so is narrower than they would give wherever soft and stiff ones both take part. A cross-section is for direct capture by many phonons alone, into one final structure, and is the coefficient over √(3kT/m), with the density-of-states mass. It leaves out capture through excited or hydrogen-like states, other vibrations, Auger capture and light, so a real one can be far larger. The carrier is taken to be in its band, though many oxides trap holes by themselves. A host's atom between the sites, with an empty site beside it, has sometimes just swung aside by about 1 Å, with its bonds whole. A small v is a vacancy.", "notes_with_values_in_HSE06_unless_they_name_another_method": ["In this host HSE06 traps a hole with no defect, about 0.35 eV from its band's edge. So a defect binds one only by as much as its level is deeper than that.", "Some of these results are doubtful; see the notes after them."], "band_gap_eV": {"HSE06": 5.62, "DD-r²SCAN": 6.33, "HISS": 6.49, "r²SCAN": 4.47}, "level_above_valence_band_eV": {"HSE06": 1.4, "DD-r²SCAN": 1.76, "HISS": 1.87, "r²SCAN": 0.7}, "distance_between_the_minima_u½Å": {"HSE06": 3.38, "DD-r²SCAN": 3.4, "HISS": 3.44, "r²SCAN": 3.18}, "longest_move_of_an_atom_Å": {"HSE06": 0.24, "DD-r²SCAN": 0.23, "HISS": 0.23, "r²SCAN": 0.22}, "part_of_each_relaxation_energy_from_ions_beyond_the_cell_eV": 0.29, "states": [{"charge": 0, "net_spin_μB": 1, "structure_in_HSE06": "One F lies between the sites, with 2 Zr at 2.12 to 2.50 Å, 1 Hf at 2.14 Å and 5 O at 2.25 to 2.62 Å. One O lies between the sites, with 3 O at 2.04 to 2.51 Å, 2 Hf at 2.09 to 2.14 Å, 1 Zr at 2.23 Å and 1 F at 2.25 Å. A 3-fold site of O is empty, 1.10 Å from the F and 1.22 Å from the O. Those two atoms are 2.25 Å apart.", "relaxation_is_a_rough_one_from_an_extended_curve_in": "r²SCAN", "relaxation_energy_eV": {"HSE06": 1.37, "DD-r²SCAN": 1.42, "HISS": 1.54, "r²SCAN": 1.25}, "phonon_energy_meV": {"HSE06": 31, "DD-r²SCAN": 31, "HISS": 32, "r²SCAN": 30}, "Huang_Rhys_factor": {"HSE06": 38.0, "DD-r²SCAN": 39.0, "HISS": 42.0, "r²SCAN": 36.0}}, {"charge": -1, "net_spin_μB": 0, "structure_in_HSE06": "One F lies between the sites, with 1 Hf at 2.14 Å, 2 Zr at 2.17 to 2.40 Å and 6 O at 2.31 to 2.75 Å. One O lies between the sites, with 2 Hf at 2.05 to 2.07 Å, 1 Zr at 2.18 Å, 1 F at 2.31 Å and 4 O at 2.41 to 2.66 Å. A 3-fold site of O is empty, 1.19 Å from the F and 1.18 Å from the O. Those two atoms are 2.31 Å apart.", "relaxation_energy_eV": {"HSE06": 1.73, "DD-r²SCAN": 1.76, "HISS": 1.86, "r²SCAN": 1.53}, "phonon_energy_meV": {"HSE06": 31, "DD-r²SCAN": 31, "HISS": 32, "r²SCAN": 31}, "Huang_Rhys_factor": {"HSE06": 50.0, "DD-r²SCAN": 50.0, "HISS": 53.0, "r²SCAN": 43.0}}], "electron_capture": {"reaction": "F_O–O_i(0) + e⁻ → F_O–O_i(-1)", "centre": "neutral", "energy_released_eV": {"HSE06": 4.22, "DD-r²SCAN": 4.57, "HISS": 4.62, "r²SCAN": 3.77}, "barrier_rests_on_an_extended_curve_in": "HSE06", "Marcus's_barrier_eV": {"HSE06": 1.15, "DD-r²SCAN": 1.4, "HISS": 1.25, "r²SCAN": 1.02}, "emitted_light_eV": {"HSE06": 2.49, "DD-r²SCAN": 2.81, "HISS": 2.76, "r²SCAN": 2.24}, "its_width_at_0_K_eV": {"HSE06": 0.65, "DD-r²SCAN": 0.66, "HISS": 0.68, "r²SCAN": 0.62}, "absorbed_light_that_frees_the_carrier_eV": {"HSE06": 5.58, "DD-r²SCAN": 5.99, "HISS": 6.16}, "direct_multiphonon_cross_section_at_300_K_cm²": {"HSE06": "under 1e-24", "DD-r²SCAN": "under 1e-24", "HISS": "under 1e-24", "r²SCAN": 4.2e-24}, "in_HSE06": {"coupling_eV_per_u½Å": 0.0032, "coupling_taken_at": "F_O–O_i(-1)", "Sommerfeld_factor_at_300_K": 1.0}}, "hole_capture": {"reaction": "F_O–O_i(-1) + h⁺ → F_O–O_i(0)", "centre": "attractive", "energy_released_eV": {"HSE06": 1.4, "DD-r²SCAN": 1.76, "HISS": 1.87, "r²SCAN": 0.7}, "barrier_rests_on_an_extended_curve_in": "DD-r²SCAN and r²SCAN", "barrier_on_the_curves_eV": {"HSE06": 0.0, "DD-r²SCAN": 0.03, "HISS": 0.02, "r²SCAN": 0.06}, "Marcus's_barrier_eV": {"HSE06": 0.0, "DD-r²SCAN": 0.0, "HISS": 0.0, "r²SCAN": 0.09}, "emitted_light_eV": {"DD-r²SCAN": 0.34, "HISS": 0.34}, "absorbed_light_that_frees_the_carrier_eV": {"HSE06": 3.13, "DD-r²SCAN": 3.52, "HISS": 3.74, "r²SCAN": 2.22}, "doubts_on_the_cross_section": "A value over 1.7e-14 cm² passes what s-wave scattering allows at 300 K, so it only shows that the capture is very fast.", "direct_multiphonon_cross_section_at_300_K_cm²": {"HSE06": 7e-14, "DD-r²SCAN": 3.4e-14, "HISS": 3.7e-14, "r²SCAN": 4.7e-15}, "its_range_among_the_hybrids_in_decades": 0.3, "in_HSE06": {"coupling_eV_per_u½Å": 0.014, "coupling_taken_at": "F_O–O_i(0)", "Sommerfeld_factor_at_300_K": 9.0, "coefficient_at_300_K_cm³_per_s": 5.2e-07, "cross_section_cm²": {"150 K": 1.6e-13, "450 K": 4.1e-14}, "its_activation_energy_near_300_K_eV": -0.03}}, "agreement_between_methods": {"the_level_lies": {"in the gap's lower half": "HSE06, DD-r²SCAN, HISS and r²SCAN"}, "the_lower_barrier_on_the_curves_is": {"the hole's": "HSE06, DD-r²SCAN, HISS and r²SCAN"}, "the_electron's_capture_is": {"inverted": "HSE06, DD-r²SCAN, HISS and r²SCAN"}, "the_hole's_capture_is": {"inverted": "HSE06, DD-r²SCAN and HISS", "not inverted": "r²SCAN"}, "range_of_λ_among_the_hybrids_as_percent_of_its_mean": 10}, "atoms_in_HSE06": {"orbital_that_takes_the_carrier": "By Löwdin's projections at x = 0.5 and one k-point, which can make like atoms differ, it has 48% on O1 (mostly p) and 34% on O2 (mostly p), and 1% on the half of the atoms that is furthest from the defect.", "bonds_and_near_distances_that_change_most_Å_from_0_to_-1": ["O1–O2 2.04 → 2.41", "Hf2–O3 2.464 → 2.668", "Hf1–O10 2.220 → 2.342", "Zr3–F1 2.503 → 2.404", "Zr4–O2 2.098 → 2.008", "Hf2–O1 2.139 → 2.053", "Hf2–O9 2.184 → 2.256"], "columns": "atom | place at x = 0, in Å from the defect's middle | move to x = 1, in Å | moments at x = 0 and 1, in μB | Bader charges likewise", "nearest_atoms": ["O1 | -0.04 -0.37 1.09 | 0.18 -0.12 -0.09 | 0.52 0.00 | -0.99 -1.33", "F1 | 0.08 0.52 -0.98 | -0.06 0.10 -0.04 | 0.02 0.00 | -0.80 -0.81", "O2 | -1.40 -0.27 2.61 | -0.09 -0.05 0.15 | 0.39 0.00 | -1.11 -1.35", "Hf1 | -1.89 -1.25 0.68 | 0.10 0.06 0.07 | 0.00 0.00 | 2.76 2.76", "Hf2 | 0.88 1.53 0.74 | 0.01 -0.13 0.03 | 0.01 0.00 | 2.80 2.79", "Zr1 | 0.57 -1.20 -2.12 | -0.01 0.02 0.03 | 0.00 0.00 | 2.75 2.75", "Zr2 | 0.49 -1.16 3.11 | -0.05 0.03 -0.04 | 0.00 0.00 | 2.74 2.73", "O3 | -0.81 2.67 -0.65 | -0.07 0.08 -0.06 | 0.00 0.00 | -1.36 -1.34", "O4 | -0.73 -2.33 -0.69 | 0.00 -0.02 0.00 | 0.01 0.00 | -1.40 -1.40", "O5 | 1.40 0.66 2.67 | 0.00 0.00 0.03 | 0.00 0.00 | -1.34 -1.35", "O6 | -1.25 -0.18 -2.81 | -0.01 0.00 0.00 | 0.00 0.00 | -1.35 -1.35", "O7 | 1.54 0.40 -2.91 | -0.02 0.01 0.01 | 0.00 0.00 | -1.36 -1.35", "Zr3 | -2.03 1.49 -1.91 | -0.01 0.01 0.00 | 0.00 0.00 | 2.76 2.75", "O8 | -0.63 -2.68 1.89 | 0.00 -0.03 0.01 | 0.00 0.00 | -1.38 -1.38", "O9 | 1.89 2.87 -0.66 | -0.02 -0.02 0.00 | 0.00 0.00 | -1.40 -1.40", "Zr4 | -2.16 1.61 3.18 | 0.00 -0.07 0.01 | 0.01 0.00 | 2.74 2.72", "O10 | -3.40 -2.18 -0.65 | 0.01 0.01 0.00 | 0.00 0.00 | -1.39 -1.39"]}, "curves_in_HSE06": {"columns": "x | Q in u½Å | the cell's energy in eV above its own minimum, of F_O–O_i(0) | of F_O–O_i(-1). Brackets mark a point that the curve leaves out, as one charge's electrons are changing their state there or before it, and a dash one that wasn't obtained.", "points": ["-1.24 | -4.19 | 2.600 | (7.270)", "-0.94 | -3.18 | 1.423 | (5.726)", "-0.64 | -2.17 | 0.624 | 4.087", "-0.34 | -1.14 | 0.161 | 2.653", "0.00 | 0.00 | 0.000 | 1.442", "0.25 | 0.85 | 0.080 | 0.794", "0.50 | 1.69 | 0.303 | 0.346", "0.75 | 2.54 | 0.646 | 0.085", "1.00 | 3.38 | 1.079 | 0.000", "1.32 | 4.47 | (1.487) | 0.134", "1.68 | 5.68 | – | 0.594", "2.05 | 6.92 | – | 1.396", "2.43 | 8.24 | – | 2.597"]}, "host_crystal": {"primitive_cell_Å": ["0.0000 5.0511 0.0000", "-0.0077 0.0000 5.0781", "5.2654 0.0000 -0.0080"], "supercell_matrix": [[-2, 1, -1], [1, -2, -1], [-1, -2, 1]], "nearest_image_Å": 12.5, "means_over_directions_in_r²SCAN": {"optical_permittivity": 4.88, "static_permittivity": 23.6, "mean_longitudinal_optical_phonon_meV": 83}, "masses_of_one_band_and_valley_in_HSE06": {"electron": {"density_of_states": 1.8, "harmonic_mean": 1.8}, "hole": {"density_of_states": 2.5, "harmonic_mean": 1.7}}}, "notes_on_the_results": {"notes_with_values_in_HSE06_unless_they_name_another_method": ["In F_O–O_i(0), F has left its site.", "F_O–O_i(0) is never the lowest charge (a negative U), by at least 0.54 eV: +1 and -1 are equal at 1.90 eV from the valence band's edge, though their lowest states and its own aren't all on one kind of site.", "This F_O–O_i(-1) lies 0.04 eV above the lowest that was found at that charge, which lies on site 1 of O's 4 kinds (1 Hf and 2 Zr at a mean 2.11 Å in the crystal). The level between the two charges' lowest states, which needs a change of site, is at 1.36 eV from the valence band's edge.", "In F_O–O_i(-1), F has left its site."]}, "run_times": ["HSE06 relaxation and search for lower electronic states in our DFT code, 3 runs (145 atoms): 28 to 33 s each on one H100.", "HSE06 in our DFT code: both charges' relaxations, the points of both curves, and the searches for lower electronic states (145 atoms): 202 s on one H100.", "HSE06 relaxation of the perfect supercell, and band edges in the primitive cell, in our DFT code (144 atoms): 24 s on one H200.", "HSE06 electron–phonon couplings with the band edges in our DFT code (145 atoms): 171 s on one H100.", "DD-r²SCAN in our DFT code: both charges' relaxations, the points of both curves, and the searches for lower electronic states (145 atoms): 330 s on one H100.", "DD-r²SCAN relaxation of the perfect supercell, and band edges in the primitive cell, in our DFT code (144 atoms): 31 s on one H200.", "HISS in our DFT code: both charges' relaxations, the points of both curves, and the searches for lower electronic states (145 atoms): 265 s on one H100.", "HISS relaxation of the perfect supercell, and band edges in the primitive cell, in our DFT code (144 atoms): 34 s on one H200.", "r²SCAN in our DFT code: both charges' relaxations, the points of both curves, and the searches for lower electronic states (145 atoms): 901 s on 32 vCPUs (Intel Xeon 6975P-C).", "r²SCAN relaxation of the perfect supercell, and band edges in the primitive cell, in our DFT code (144 atoms): 30 s on 32 vCPUs (AMD EPYC)."]}